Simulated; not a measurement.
{"formula": "Ni4Sb3Se5", "space_group": "R3", "property": "Bader charges", "method": {"name": "r²SCAN, with Bader's analysis of the density", "program": "our DFT code", "known_error": "In our tests on over 100 crystals, our DFT code's and VASP's mean charges of an element differed by 0.01 e in the median, and by about 0.3 e at most, in perchlorates, where our DFT code's match a calculation with all the electrons."}, "notes": ["Sites are numbered by element in the order of the structure's list, and are given only where an element's atoms differ by 0.05 e or more.", "A Bader charge is not an oxidation state: in a salt it's usually smaller, and in an alloy it also counts how the atoms share the space.", "Our own script averages the atoms' charges, and gives any maximum of the density on a bond between two like atoms of a non-metal or metalloid to those atoms.", "Electrons between the atoms, as in an electride, count as an atom's unless the density has a maximum there.", "The values leave out spin–orbit coupling."], "structure": {"cell": {"a": 8.456, "c": 10.718}, "sites": [["Ni", "3a", 0, 0, 0], ["Ni", "9b", 0.0046, 0.5112, 0.9889], ["Sb", "9b", 0.0885, 0.4137, 0.5322], ["Se", "3a", 0, 0, 0.3564], ["Se", "3a", 0, 0, 0.6296], ["Se", "9b", 0.0026, 0.7514, 0.1175]], "relaxed_in": "r²SCAN", "starting_structure": "a calculated one, made by putting other elements into a structure from the Materials Project or the Crystallography Open Database and relaxing it with the learned potential PET-OMat"}, "values": {"mean_charges_e": {"Ni": 0.19, "Sb": 0.55, "Se": -0.48}, "charges_of_unlike_sites_e": {"Ni1": 0.08, "Ni2": 0.22, "Se1": -0.32, "Se2": -0.45, "Se3": -0.54}, "mean_basin_volumes_Å3": {"Ni": 12.2, "Sb": 21.6, "Se": 21.6}}, "ground_state": {"method": "r²SCAN", "program": "our DFT code", "energy_above_hull_meV_per_atom": 42, "magnetic_order": "none"}, "run_times": {"this_property": ["Our DFT code, r²SCAN single point with Bader charges (12 atoms, 432 k-points): 29 s on 16 vCPUs (AMD EPYC)."]}}